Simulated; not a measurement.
{"formula": "HgMn5Br12", "space_group": "C2/m", "property": "effective masses", "method": {"name": "r²SCAN+U+rVV10 without spin–orbit coupling or phonons, as the bare bands' conductivity masses, averaged over each edge's carriers at 300 K", "program": "The DFT code and BoltzTraP2 26.3.1", "known_error": "We have no test on magnets, whose masses depend strongly on the functional and the U."}, "notes": ["A carrier's mass is the harmonic mean over directions.", "The distance to the next band is the least at one k-point, among the states within 0.1 eV of the edge.", "A density-of-states mass is that of one band with both spins which would hold as many carriers.", "Spin–orbit coupling on its heavy atoms can change the masses markedly.", "Spin–orbit coupling splits a degenerate valence top, and can make the holes' density-of-states mass lighter.", "The moments are held in their order, which a real crystal may have lost at 300 K. Another order, even of nearly the same energy, can halve or double a heavy mass.", "Values are capped at 50 mₑ. A heavier mass is only rough, and the interpolation's noise can make it far too light.", "The calculated cell is nearly 3 copies of a smaller one. That folds the bands, so the next band can be the same one, brought from another wavevector.", "These masses can depend strongly on the U, and with the same U two codes differed by a quarter in one of our tests. Real carriers in such a crystal may hop as small polarons, which are left out.", "The remaining notes are on the crystal's structure and ground state.", "In our tests on five chlorides and bromides, the gap in r²SCAN with a U was up to 1.5 eV too narrow.", "With spin–orbit coupling a gap in r²SCAN+U+rVV10 is usually too narrow, so it needn't be nearer the real one than the gap without.", "r²SCAN+U+rVV10 can choose the wrong magnetic order, or give one to a crystal that really has none."], "caution": "The crystal's structure or ground state is in some doubt; see the notes after the results.", "structure": {"cell": {"a": 6.738, "b": 11.672, "c": 12.724, "beta": 79.85}, "sites": [["Hg", "2a", 0, 0, 0], ["Mn", "2d", 0, 0.5, 0.5], ["Mn", "4g", 0, 0.3334, 0], ["Mn", "4h", 0, 0.1667, 0.5], ["Br", "4i", 0.2064, 0, 0.3798], ["Br", "4i", 0.3887, 0, 0.8756], ["Br", "8j", 0.2068, 0.3335, 0.3799], ["Br", "8j", 0.1321, 0.1735, 0.1243]], "relaxed_in": "r²SCAN+U+rVV10 (U = 1.7 eV on Mn)", "starting_structure": "a guess, made by putting other elements into another crystal's structure, and relaxing or resizing it with learned potentials"}, "values": {"electron_mass_mₑ": 2.3, "electron_masses_by_direction_mₑ": {"along a": 1.6, "along b": 1.6, "normal to the ab plane": 26}, "electron_mass_within_layers_mₑ": 1.6, "electron_density_of_states_mass_mₑ": 2.6, "effective_density_of_conduction_states_at_300_K_per_cm3": 1e+20, "distance_to_the_next_conduction_band_of_its_spin_eV": 1.43, "distance_to_the_conduction_bottom_of_the_other_spin_eV": 0.14, "hole_mass_mₑ": 2.6, "hole_masses_by_direction_mₑ": {"along b": 1.8, "along a": 1.8, "normal to the ab plane": "over 50"}, "hole_mass_within_layers_mₑ": 1.8, "hole_density_of_states_mass_mₑ": 5.1, "effective_density_of_valence_states_at_300_K_per_cm3": 2.9e+20, "distance_to_the_next_valence_band_of_its_spin_eV": 0.0, "distance_to_the_valence_top_of_the_other_spin_eV": 0.0}, "ground_state": {"method": "r²SCAN+U+rVV10", "program": "dft", "energy_above_hull_meV_per_atom": 7, "magnetic_order": "ferrimagnetic", "kind_of_order_is_decided_in_this_method": false}, "notes_on_the_results": {"notes": ["Holes: 1.76 mₑ along b, 1.76 along a and 540 normal to the ab plane, with a harmonic mean of 2.63. Within the layers the harmonic mean is 1.76. Their density-of-states mass, that of one band with both spins which would hold as many carriers as all their valleys do, is 5.09 mₑ. Two bands of one spin meet at the edge, to within 5 meV. The other spin's edge lies at about the same level.", "The remaining notes are on the crystal's structure and ground state.", "The magnetic order is undecided, since the lowest states are too close to rank with confidence."]}, "run_times": {"this_property": ["r²SCAN+U+rVV10 single point with band energies, 6 runs (18 atoms, 96 k-points, spin-polarised): from 30 s (bands at 39 k-points) to 2.3 min (bands at 320 k-points) on 16 vCPUs (Intel Xeon), summing to 7.7 min.", "BoltzTraP2, band interpolation and Boltzmann transport (18 atoms, 12 bands, 541 irreducible k-points): 6 s on 4 vCPUs (AMD EPYC).", "Together these used 2.1 vCPU-hours."]}}